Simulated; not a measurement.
{"material": "amorphous Si₈₈Zr₁₂ oxynitride with 78% N", "nominal_atomic_percent": {"N": 46.02, "O": 12.98, "Si": 36.08, "Zr": 4.92}, "how_its_cells_were_made": "The learned potential PET-MAD-S 1.6 cooled 6 melts of about 100 atoms (starting temperature 3700 to 4300 K) at 82 to 94 K/ps, with its pressure corrected to DFT's, to 45% of their starting temperature, and then to 300 K in a few ps. VASP, in r²SCAN+rVV10 without spin, then relaxed each glass's atoms and volume at 0 K. Springs kept the hot anions from pairing. So fast a quench leaves more disorder than a real glass has, and the composition may really crystallise or unmix.", "cell": "Number 5 of 6. One cell's values scatter about the glass's.", "atoms_in_the_cell": {"N": 46, "O": 13, "Si": 36, "Zr": 5}, "structure": {"method": "A learned potential's quench, last relaxed in r²SCAN+rVV10 by our DFT code.", "cubic_cell_side_angstrom": 10.493, "positions_angstrom": {"N": [[5.6, 4.55, 3.3], [3.9, 10.02, 5.32], [1.35, 5.47, 2.9], [9.41, 6.48, 1.87], [1.42, 7.56, 1.04], [9.3, 4.76, 6.49], [8.63, 1.04, 10.21], [1.87, 2.61, 10.19], [6.62, 7.58, 0.48], [9.28, 1.54, 2.58], [1.54, 8.53, 5.96], [2.44, 9.9, 1.87], [5.09, 4.93, 5.76], [2.68, 3.41, 6.89], [4.68, 9.24, 0.08], [9.72, 0.18, 8.16], [9.93, 8.36, 9.66], [0.23, 8.68, 3.19], [4.47, 6.37, 1.9], [7.88, 8.58, 3.53], [7.13, 0.44, 3.95], [9.41, 1.96, 6.34], [2.89, 7.79, 3.59], [8.75, 7.56, 7.14], [4.35, 3.69, 0.78], [2.13, 9.25, 9.26], [7.03, 2.35, 1.77], [6.16, 7.02, 7.55], [3.72, 1.04, 8.61], [4.23, 1.31, 1.29], [5.07, 9.41, 2.77], [4.42, 6.41, 9.7], [7.28, 5.97, 5.14], [9.12, 5.79, 9.1], [9.85, 6.9, 4.7], [9.56, 9.8, 5.44], [4.43, 8.89, 7.86], [5.03, 7.77, 5.19], [1.72, 2.44, 2.26], [0.14, 3.88, 4.39], [3.42, 6.3, 7.24], [4.78, 3.88, 8.41], [7.78, 3.26, 4.5], [6.84, 9.44, 6.28], [7.37, 9.43, 9.0], [6.4, 4.86, 0.35]], "O": [[0.77, 6.74, 7.83], [0.17, 10.14, 0.52], [1.46, 0.2, 4.3], [8.0, 3.41, 8.49], [3.0, 3.92, 4.01], [9.54, 3.39, 0.61], [7.07, 10.07, 1.22], [0.12, 3.58, 8.67], [1.38, 0.56, 6.68], [1.71, 5.92, 5.47], [6.09, 1.62, 7.3], [0.88, 5.09, 0.27], [6.0, 1.95, 9.8]], "Si": [[4.05, 10.13, 1.54], [5.35, 4.9, 1.74], [0.61, 6.13, 1.47], [9.83, 7.19, 8.45], [7.74, 1.93, 3.34], [4.17, 8.75, 4.07], [1.55, 3.68, 3.35], [3.89, 4.54, 7.02], [9.45, 10.1, 9.71], [8.64, 2.04, 1.04], [1.92, 6.97, 6.72], [2.23, 10.12, 5.6], [3.62, 9.86, 9.05], [9.31, 3.35, 5.41], [0.51, 5.57, 4.43], [7.31, 8.39, 7.62], [0.16, 8.59, 4.94], [6.52, 4.44, 4.65], [5.08, 9.22, 6.3], [7.91, 9.75, 4.95], [6.77, 9.7, 2.77], [0.49, 3.59, 10.31], [9.26, 7.66, 3.07], [4.97, 4.75, 9.84], [10.14, 0.49, 6.61], [8.71, 6.29, 5.96], [2.94, 2.49, 1.02], [5.87, 6.48, 5.95], [4.91, 7.33, 0.58], [5.05, 2.1, 8.41], [4.54, 7.18, 8.18], [6.54, 9.18, 10.44], [1.85, 8.41, 2.45], [1.01, 8.77, 10.35], [5.59, 2.27, 0.86], [9.23, 4.38, 8.17]], "Zr": [[3.7, 5.78, 3.85], [1.92, 2.14, 8.07], [7.93, 1.45, 8.23], [8.04, 6.08, 0.31], [0.67, 0.59, 2.49]]}}, "density": {"method": "The volume that VASP's r²SCAN+rVV10 gave after the learned potential's quench.", "known_error": "It was 4% from the measured density (root mean square) in 45 oxide glasses and dense films.", "g_per_cm3": 3.33}, "thermal_conductivity": {"method": "Calculated by the harmonic theory of Allen and Feldman, in r²SCAN+rVV10 without spin, by our plane-wave PAW DFT code. That relaxed the cell's atoms again at its volume, to 0.003 eV/Å, and found its force constants by perturbation theory, at 500 eV and Γ. They were interpolated to 4×4×4 wavevectors, with the long-ranged forces of the Born charges. A mode's diffusivity sums its couplings to the others by the heat flux, and we gave that sum's delta function a Gaussian's standard deviation of 1.7 meV, which is four spacings of the lower half of the modes. The modes have Bose–Einstein statistics, and the structure is frozen at every temperature. Anharmonicity, the long free paths of sound waves, any electrons' heat and a film's interfaces are left out.", "known_error": "It usually reads low, and it failed its check on films. For about 55 bulk oxide glasses at room temperature, it gave a median 0.8 of the measured value, and 0.65 to 1.1 for eight in ten. About a quarter of those were measured as diffusivities, which we multiplied by our own heat capacities. For 19 oxide and nitride films the median was 0.8 too, but that range was 0.5 to 1.6, and it predicted the changes between one laboratory's films no better than assuming none. In–Zn and In–Ga–Zn oxides read 0.45 to 0.75, and no oxide of Hf or Zr could be checked. Other temperatures are nearly unchecked, and the cold values can be much lower still, as Si₃N₄'s was at 100 K.", "cautions": ["Some of these results are doubtful; see the notes after them."], "at_300_k_w_per_m_k": 1.13, "along_x_y_and_z_at_300_k_w_per_m_k": [1.11, 1.08, 1.21], "by_temperature_w_per_m_k": {"100 K": 0.423, "150 K": 0.675, "200 K": 0.872, "250 K": 1.02, "300 K": 1.13, "400 K": 1.29, "500 K": 1.38, "600 K": 1.44}, "notes_on_the_results": {"cautions": ["In this cell, halving or doubling the Gaussian changes the value at 100 K by 11%."]}}, "dielectric_response": {"method": "Perturbation theory in r²SCAN+rVV10 by our DFT code, on a shifted 2×2×2 mesh, with the ions' part from the harmonic modes at Γ. One soft mode can dominate that part in a cell.", "known_error": "These weren't themselves checked against measurements. In 356 oxide cells both constants were a median 2% above those of a method in VASP, whose static constant erred by about 25% against measured oxides. That one was 1.6 to 1.8 times too high for five of nine films with much La or Zr, and only 0.4 to 0.6 of the four highest measured constants, those of Nb₂O₅, SrTa₂O₆, LaLuO₃ and a bismuth borate.", "electronic_dielectric_constant": 4.15, "static_dielectric_constant": 10.1, "mean_born_charges_e": {"N": -2.51, "O": -2.13, "Si": 3.34, "Zr": 4.58}}, "run_times": ["r²SCAN+rVV10 relaxation, perturbation theory with a field and Allen–Feldman sums in our DFT code (100 atoms): 347 s on 16 vCPUs (AMD EPYC)."]}